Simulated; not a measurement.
{"formula": "In4Se3S2", "space_group": "C2/m", "property": "surface energy and work function", "of": {"face": "(1 0 0)", "termination": "In, with Se at 0.12 Å beneath it as cut"}, "method": {"name": "r²SCAN+rVV10 on a slab", "program": "dft", "known_error": "In our r²SCAN tests, work functions were 0.2 eV too low on average and up to 0.7 (37 faces of 16 crystals), and five elements' mean surface energies within 21% of measurement; compounds' are untested."}, "notes": ["The surface stress is rough: in our test on one face of a metal, it went from 0.8 to 1.9 N/m with the mesh and the thickness.", "The cut breaks 15.6 In–Se (2.87 to 2.89 Å) and 5.2 In–S (2.64 Å) bonds per nm², for the two new faces together.", "The slab is bare and stoichiometric. A learned potential (PET-OMat) chose its cut and starting positions, from which r²SCAN+rVV10 relaxed it. A reconstruction may have been missed, and no other thickness was tried."], "caution": "Some of these results are doubtful; see the notes after them.", "values": {"surface_energy_J_per_m2": 0.29, "work_function_eV": 4.97, "tensile_surface_stress_averaged_over_directions_N_per_m": 0.2, "outer_atoms_move_out_from_slab_middle_A": {"In": 0.67}}, "structure": {"cell": {"a": 13.276, "b": 3.928, "c": 9.777, "beta": 120.74}, "sites": [["In", "4i", 0.2048, 0, 0.3176], ["In", "4i", 0.3993, 0, 0.1067], ["Se", "2a", 0, 0, 0], ["Se", "4i", 0.1943, 0, 0.7908], ["S", "4i", 0.3886, 0, 0.6094]], "relaxed_in": "r²SCAN+rVV10", "starting_structure": "a calculated one from the Alexandria database", "slab": {"atoms": 27, "thickness_A": 17.1, "surface_cell": {"a": 3.93, "b": 9.78, "gamma": 90.0}}}, "ground_state": {"method": "r²SCAN+rVV10", "program": "dft", "energy_above_hull_meV_per_atom": 57, "magnetic_order": "none"}, "notes_on_the_results": {"notes": ["Relaxing forms new In–S bonds of 2.48 Å in place of severed ones.", "It moves In atoms by up to 2.5 Å, so the values are of a face that has rearranged, and may no longer end as it was cut.", "The atoms of so soft a crystal can stay where the learned potential left them, with forces under the limit, so the outer atoms' moves are unsure.", "Another cut of this face gives 0.32 J/m²."]}, "run_times": {"this_property": ["The learned potential PET-OMat, first guess at the structure, which DFT may not use (9 atoms): 11 s on 4 vCPUs (AMD EPYC).", "The learned potential PET-OMat, screening and relaxations of candidate slabs, 3 runs (at most 112 atoms): from 46 s (1 face) to 3.5 min (18 faces) on 16 vCPUs, summing to 5.6 min.", "r²SCAN+rVV10 relaxation in a fixed cell, 4 runs (cell with vacuum): from 52 s (27 atoms, 40 k-points, 6 steps) to 1.9 min (54 atoms, 20 k-points, 5 steps) on 16 vCPUs (AMD EPYC), summing to 5.5 min.", "r²SCAN+rVV10 single point, 7 runs: from 26 s (9 atoms, 1,008 k-points) to 93 s (54 atoms, 42 k-points, cell with vacuum) on 16 vCPUs (AMD EPYC), summing to 6.0 min.", "r²SCAN+rVV10 single point (9 atoms, 1,176 k-points): 4 s on one H100 GPU.", "Together these used 4.6 vCPU-hours and 4 s of an H100.", "These runs were for 4 cuts of its faces together."]}}